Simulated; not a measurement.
{"formula": "K2USi6O15", "space_group": "C2/c", "property": "magnetic ground state among collinear orders", "method": {"name": "r²SCAN+U (U = 1 eV on uranium)", "program": "dft", "known_error": "On oxides and halides of Ce and uranium we have tested it on only two measured magnets, which are too few to give its error."}, "notes": ["The moments are spins alone, and a site's is that within a sphere whose radius is about 0.4 of its atom's shortest bond.", "The values with spin–orbit coupling rest on a further run, with no atom moved and the spins started along c. All the others leave it out. A small change in an actinide's spin doesn't show that the coupling matters little.", "The moments on uranium are the spins alone, without the orbital moment, which opposes the spin and is usually as large or larger. The real moments on uranium, and their order, may be quite different, or they may vanish.", "In our tests on UO₂, CeO₂ and CeF₃, the gap in r²SCAN+U was about 1 to 3 eV too narrow (against the measured gaps in Chen and Kaltsoyannis, J. Phys. Chem. C 126, 11426, 2022; Lukens et al., Chemical Science, 2023; and Itoh et al., Journal of Luminescence, 2009).", "With spin–orbit coupling a gap in r²SCAN+U is usually too narrow, so it needn't be nearer the real one than the gap without."], "caution": "Some of these results are doubtful; see the notes after them.", "values": {"magnetic_order": "ferromagnetic", "kind_of_order_is_decided_in_this_method": false, "net_moment_μB_per_formula_unit": 2.0, "magnetisation_T": 0.068, "site_moments_μB": {"U": 1.67}, "with_spin_orbit": {"sizes_of_spin_moments_μB": {"U": 1.57}, "net_spin_moment_μB_per_formula_unit": 1.89}, "without_it_on_the_same_k_points": {"sizes_of_spin_moments_μB": {"U": 1.67}, "net_spin_moment_μB_per_formula_unit": 2.0}}, "structure": {"cell": {"a": 17.799, "b": 8.706, "c": 11.909, "beta": 132.38}, "sites": [["K", "8f", 0.0777, 0.1785, 0.1544], ["U", "4e", 0, 0.8362, 0.25], ["Si", "8f", 0.0965, 0.4679, 0.4178], ["Si", "8f", 0.1646, 0.2631, 0.6847], ["Si", "8f", 0.226, 0.0321, 0.5735], ["O", "4e", 0, 0.395, 0.25], ["O", "8f", 0.0841, 0.3514, 0.9201], ["O", "8f", 0.0912, 0.1507, 0.6789], ["O", "8f", 0.0956, 0.3743, 0.535], ["O", "8f", 0.1087, 0.0209, 0.421], ["O", "8f", 0.2008, 0.4214, 0.4575], ["O", "8f", 0.2352, 0.371, 0.8341], ["O", "8f", 0.2437, 0.1664, 0.6856]], "relaxed_in": "r²SCAN+U (U = 1 eV on uranium)", "starting_structure": "a guess, made by putting other elements into another crystal's structure, and relaxing or resizing it with learned potentials"}, "ground_state": {"method": "r²SCAN+U", "program": "dft", "energy_above_hull_meV_per_atom": 0}, "notes_on_the_results": {"notes": ["The lowest orders that were compared lie within 1 meV per magnetic atom of each other, so in this method the crystal would order only below about 10 K, if at all, unless other pairs of spins couple more strongly.", "The magnetic order is undecided, since the lowest states are too close to rank with confidence. One of them has opposed spins and no net moment, and the values are for another.", "This is the lowest state found from ten collinear starts. With the full k-points, and relaxed only where that promised a gain, the best other state, in which the share of U–U pairs that are opposed is all at 6.60 Å and all at 6.74 Å, lies within 0.1 meV per U of it.", "The electrons with a U may settle in several states, and this is the lowest that a search found in this cell.", "The ground state's band edges weren't searched for again with spin–orbit coupling, so its gap with that may be too wide."]}}